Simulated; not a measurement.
{"formula": "K4Nb2S11", "space_group": "Pca2_1", "property": "the gap and the moments in a hybrid functional", "method": {"name": "a hybrid functional, starting from the crystal as relaxed in r²SCAN+rVV10", "program": "dft", "settings": {"hybrid": "PBE0"}, "run_in": "PBE0", "as_run": ["The DFT code calculated the crystal as relaxed in r²SCAN+rVV10, with no atom moved, in PBE0, which has 25% exact exchange at every range, with the rest of exchange and correlation from PBE."], "in_general": "Bands and any moments are made self-consistent in the hybrid from the ground state's magnetic order, with atoms held and without spin–orbit coupling. The less a crystal screens, the more exact exchange it needs. In our tests against 125 nonmagnetic solids' measured gaps, HSE06 was mostly nearer where PBE0 gave under 5 eV, which averaged 0.5 too wide. PBE0 was nearer above. Beyond 6.5 eV both fell short. The DFT code gives the levels and the moments, and our own scripts find the band edges among them."}, "notes": ["The DFT code calculated the crystal as relaxed in r²SCAN+rVV10, with no atom moved, in PBE0, which has 25% exact exchange at every range, with the rest of exchange and correlation from PBE."], "structure": {"cell": {"a": 13.093, "b": 7.417, "c": 17.83}, "sites": [["K", "4a", 0.038, 0.2102, 0], ["K", "4a", 0.0853, 0.1824, 0.2973], ["K", "4a", 0.2121, 0.8024, 0.1504], ["K", "4a", 0.226, 0.6494, 0.8983], ["Nb", "4a", 0.0635, 0.259, 0.7453], ["Nb", "4a", 0.1211, 0.2046, 0.5562], ["S", "4a", 0.0192, 0.4737, 0.6432], ["S", "4a", 0.0221, 0.0237, 0.6498], ["S", "4a", 0.0478, 0.7609, 1.0016], ["S", "4a", 0.0608, 0.4025, 0.4502], ["S", "4a", 0.0836, 0.7463, 0.309], ["S", "4a", 0.1023, 0.5817, 0.7313], ["S", "4a", 0.1636, 0.0113, 0.8003], ["S", "4a", 0.184, 0.2559, 0.8538], ["S", "4a", 0.1904, 0.9745, 0.493], ["S", "4a", 0.2355, 0.415, 0.0725], ["S", "4a", 0.2473, 0.2347, 0.6604]], "relaxed_in": "r²SCAN+rVV10", "starting_structure": "a measured one from the Crystallography Open Database"}, "values": {"band_gap_by_PBE0_in_eV": 3.01}, "notes_on_the_results": {"notes": ["Band gap (PBE0): 3.01 eV, direct, at the zone-boundary point k = (0, 0.5, 0). The conduction bands are as low at a point near k = (0.22, 0.5, 0), to within 0.01 eV. r²SCAN+rVV10's own gap is 1.62 eV, and direct. Here k is in the reciprocal axes of the conventional cell."]}, "run_times": {"this_calculation": ["PBE0 single point with band energies (68 atoms, 4 k-points, bands at 7 k-points): 6.3 min on 32 vCPUs (AMD EPYC)."]}}